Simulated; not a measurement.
{"defect": "N in place of O", "place": "9.7 Å from the electrode's outer plane at interface 1, in the amorphous SiO₂", "stack": "amorphous SiO₂ between TiN(001) electrodes with 1.7 more O per nm²", "series": ["N in place of O, in a stack of amorphous SiO₂ between TiN(001) electrodes with 1.7 more O per nm², by its depth", "Impurities in place of O in the middle of the oxide, in a stack of amorphous SiO₂ between TiN(001) electrodes with 1.7 more O per nm², by the element", "N in place of O in the middle of the oxide, for amorphous SiO₂ between electrodes, by the electrode"], "model": "The clean cell has 266 atoms and an area of 116 Å², with sides of 10.8 and 10.8 Å. It repeats the electrode and the oxide with no vacuum, so it's a shorted capacitor with two interfaces, whose outer planes of metal are 20.8 Å apart. The electrode is 5 atomic planes of rock-salt TiN(001). It has r²SCAN's lattice. The oxide has 2 O atoms beyond its formula for each interface. The learned potential PET-MAD melted the oxide and cooled it over 19 ps to its bulk's density, with springs that kept the electrode whole, the silica fully bonded and the layers from mixing. r²SCAN took the lowest of 2 such stacks, tried 14 local disturbances on it (none of the last round lowered it by over 0.06 eV), and relaxed its atoms and period. It is one model, and a real interface has many structures. A barrier comes from a straight line through the oxide's inner potentials, extended towards the metal, though in a glass they can bend. ", "method": "Plane-wave PAW DFT, with waves that fade out about a cutoff of 510 eV and end at 561, a shifted 2×2×1 k-mesh and 0.2 eV of Gaussian smearing, extrapolated to none. The meta-GGA r²SCAN and the screened hybrid HSE06 each relaxed all the atoms, and the meta-GGA LAK is a single point on r²SCAN's structures. Each functional's last run had a search for lower electronic states, and a free spin unless a note says otherwise. A hybrid gives the oxide the widest gap of these, and is the least suited to the metal. The learned potential PET-MAD relaxed 14 starts at this site. r²SCAN relaxed 2 of the resulting forms, and then the lowest with its ions moved as for a higher and a lower charge. HSE06 began from r²SCAN's lowest, from any near rival of another charge, and with those moves if a level lay near the Fermi level. Before r²SCAN's lowest form was chosen, another learned potential relaxed 64 distortions of the best so far, which gave no new form to try. The lattice is the clean stack's. Every formation energy includes r²SCAN's step to a 4×4×1 mesh, which is −0.01 eV. The oxide's band edges are its bulk's in the same functional, lined up by the potential at its inner atoms. A glass's lie in the tails of its bands. The cell is neutral, so any charge on the defect comes from the electrodes, whose Fermi level sets it. Every value is for this cell's 8.6 × 10¹³ defects per cm², with no correction to a lone defect. Inside the oxide that density favours smaller charges, lowers a positive defect's levels and raises a negative one's. No value has vibrations or temperature.", "known_errors": "Against 10 measured barriers for electrons, in stacks with stoichiometric interfaces, HSE06 was 1.34 eV off on average (42% of their size), mostly too low. That failed our check, as it did no better between like cases than predicting no change. Against 8 measured barriers for electrons, in stacks with oxidised interfaces, HSE06 was 0.80 eV off on average (25% of their size), mostly too low. That failed our check, as it did no better between like cases than predicting no change. A defect's shift of the barrier had the measured sign in 9 of 9 cases in HSE06, as a median over sites, though 7 of those medians were under 0.1 eV. No formation energy or size of a shift was checked. Where this model's barriers differ from a real gate's, a defect inside the oxide can take another charge there, and its energy differs by about its charge times that. In r²SCAN, doubling the cell's area (at one k-point) lowered the formation energies of charged defects inside the oxide by 0.07 to 0.21 eV in HfO₂ (four cases, averaging 3.5% of their mean size) and by 0.4 to 0.5 eV in SiO₂ (three, 23%). It moved two in amorphous Al₂O₃ by −0.1 and +0.7 eV, the second of which had rebuilt the small cell's glass, and two at an interface by up to 0.06 eV. A harder search, from other random starts, agreed within 0.02 eV in 22 of 23 sampled cases, and lowered one O vacancy in a glass by 1.4 eV (23%). Both used only PET-MAD. Further starts from another learned potential lowered 5 of 50 cases by over 0.1 eV, by a median of 0.4 eV (19%) and up to 4.8, and the method says whether this case had those. No search annealed, so a lower form can still be missed, above all in a glass.", "notes": ["By a continuum model that is good to about a factor of two, with a charge of −1 its periodic copies raise the formation energy by roughly 0.3 eV, against a lone defect's between the same electrodes.", "In LAK and r²SCAN a level near it lies at the Fermi level and is partly filled, so its charge there isn't a whole one, and depends on the smearing and on this density of defects."], "conventions": "A formation energy exchanges atoms with N₂ molecules and O₂ molecules. Edges and peaks count from the Fermi level, and the near atoms' places from the defect, with z rising through the oxide from interface 1 to 2. The barrier runs from the Fermi level to the oxide's conduction edge, and HSE06's is for its own relaxed stack. The bands' shift fades towards a far electrode because the two are shorted. A peak is one in the density of Kohn–Sham states on the oxide's atoms near the defect, between −5 and +2.8 eV, and isn't a charge transition level. An orbital of both spins that lay wholly on those atoms would count as two states. The defect's charge state counts from the clean site, and is inferred from the count of electrons, the spin and the electrode's gain of Bader electrons, where those agree. Other charge states are given if they were found within 0.7 eV in r²SCAN, or 0.35 in HSE06. The electrode's gain is a tenth to four fifths of the charge, since the oxide's polarisation offsets part of it, and its outer layer can take part.", "the_site_in_the_clean_stack_in_r²SCAN": [{"atom": "O247", "bonds_angstrom": ["Si 1.62", "Si 1.62"], "bader_charge": -1.67}], "formation_energy_eV": {"HSE06": 4.66, "LAK": 4.55, "r²SCAN": 4.62}, "inferred_charge_state": {"HSE06": "−1", "LAK": "not clear", "r²SCAN": "not clear"}, "electron_barrier_of_the_clean_interface_eV": {"HSE06": 2.62, "LAK": 2.2, "r²SCAN": 2.47}, "agreement_of_the_functionals": {"formation_energy": "the same sign in all, with a spread of 0.11 eV, or 2% of its mean size"}, "relaxed_structure": {"HSE06": {"bonds_angstrom": {"N267": {"Si178": 1.62, "Si135": 1.62}}, "largest_move_of_a_host_atom_angstrom": {"within 5 Å": 0.19, "beyond": 0.1}, "near_atoms_angstrom": {"N267": [0.0, 0.0, 0.0], "Si178": [0.55, 1.33, 0.74], "Si135": [-1.37, -0.85, 0.18], "O227": [-2.32, -0.61, -1.17], "O136": [2.13, 1.33, 1.14], "O183": [-0.12, 1.63, 2.24], "O226": [-2.32, -0.42, 1.48], "O173": [0.44, 2.79, -0.02], "O206": [-1.39, -2.49, 0.4], "O181": [0.53, -0.94, 2.8], "Si187": [0.07, 0.54, 3.38], "Si166": [3.61, 1.3, 0.56], "Si154": [-3.67, 0.2, -1.36], "Si145": [-3.79, 0.18, 1.57], "O140": [4.06, -0.25, 0.79], "O175": [3.72, 1.69, -1.02], "Si180": [1.89, -0.89, 3.72]}}, "r²SCAN": {"bonds_angstrom": {"N267": {"Si178": 1.64, "Si135": 1.64}}, "largest_move_of_a_host_atom_angstrom": {"within 5 Å": 0.17, "beyond": 0.07}}}, "other_minima_without_the_electronic_search": {"r²SCAN": [{"eV_higher": 3.43, "bonded_to": "two Si and one O"}]}, "electrons": {"HSE06": {"oxide_edges_nearest_the_defect_in_the_clean_stack_eV": {"valence": -4.78, "conduction": 2.7}, "those_edges_as_the_layer_of_defects_shifts_them_eV": {"valence": -3.28, "conduction": 4.19}, "peaks_that_it_adds_in_that_gap": [{"eV": -2.98, "state": "filled", "states_on_the_near_atoms": 3.6, "mostly_on": ["O136", "O206", "O226", "O183"]}, {"eV": -0.75, "state": "filled", "states_on_the_near_atoms": 2.0, "mostly_on": ["N267"]}, {"eV": -0.35, "state": "filled", "states_on_the_near_atoms": 2.0, "mostly_on": ["N267"]}], "bader_electrons_gained_by_the_electrode": -0.5, "bader_charges": {"N267": -2.31, "Si178": 3.29, "Si135": 3.29}, "their_changes_from_the_clean_stack": {"Si178": -0.06, "Si135": -0.05}, "spin_on_the_near_atoms_muB": 0.0, "shift_of_the_oxide's_bands_eV_by_distance_from_that_interface": {"4 Å": 0.38, "7 Å": 1.25, "12 Å": 1.48, "14 Å": 1.04, "17 Å": 0.39}}, "LAK": {"oxide_edges_nearest_the_defect_in_the_clean_stack_eV": {"valence": -3.97, "conduction": 2.25}, "those_edges_as_the_layer_of_defects_shifts_them_eV": {"valence": -2.81, "conduction": 3.41}, "peaks_that_it_adds_in_that_gap": [{"eV": -2.58, "state": "filled", "states_on_the_near_atoms": 2.3, "mostly_on": ["O136", "O206", "O226", "O173"]}, {"eV": -0.78, "state": "filled", "states_on_the_near_atoms": 3.0, "mostly_on": ["N267"]}, {"eV": -0.1, "state": "at the Fermi level", "states_on_the_near_atoms": 1.0, "mostly_on": ["N267"]}], "bader_electrons_gained_by_the_electrode": -0.38, "bader_charges": {"N267": -2.21, "Si178": 3.35, "Si135": 3.35}, "their_changes_from_the_clean_stack": {"Si178": -0.04, "Si135": -0.04}, "spin_on_the_near_atoms_muB": 0.24, "shift_of_the_oxide's_bands_eV_by_distance_from_that_interface": {"4 Å": 0.3, "7 Å": 0.97, "12 Å": 1.14, "14 Å": 0.8, "17 Å": 0.29}}, "r²SCAN": {"oxide_edges_nearest_the_defect_in_the_clean_stack_eV": {"valence": -3.84, "conduction": 2.52}, "those_edges_as_the_layer_of_defects_shifts_them_eV": {"valence": -2.74, "conduction": 3.63}, "peaks_that_it_adds_in_that_gap": [{"eV": -2.51, "state": "filled", "states_on_the_near_atoms": 2.1, "mostly_on": ["O206", "O136", "O226", "O173"]}, {"eV": -0.8, "state": "filled", "states_on_the_near_atoms": 3.0, "mostly_on": ["N267"]}, {"eV": -0.09, "state": "at the Fermi level", "states_on_the_near_atoms": 1.0, "mostly_on": ["N267"]}], "bader_electrons_gained_by_the_electrode": -0.36, "bader_charges": {"N267": -2.16, "Si178": 3.31, "Si135": 3.31}, "their_changes_from_the_clean_stack": {"Si178": -0.05, "Si135": -0.05}, "spin_on_the_near_atoms_muB": 0.26, "shift_of_the_oxide's_bands_eV_by_distance_from_that_interface": {"4 Å": 0.28, "7 Å": 0.92, "12 Å": 1.08, "14 Å": 0.76, "17 Å": 0.27}}}, "run_times": ["search of the defect's forms with the learned potential PET-MAD (266 atoms): 128 s on 16 vCPUs (Intel Xeon).", "relaxation with r²SCAN, 5 runs (266 atoms): 79 to 1,787 s each on 16 vCPUs (AMD EPYC, Intel Xeon).", "single point with r²SCAN, 3 runs (266 atoms): 369 to 1,927 s each on 16 vCPUs (AMD EPYC, Intel Xeon).", "relaxations with a learned potential, and not DFT (266 atoms): 13 s on one shared H100.", "single point with r²SCAN (266 atoms): 34 s on one H100.", "single point with HSE06, 2 runs (266 atoms): 231 to 319 s each on one H200.", "relaxation with HSE06 (266 atoms): 31 s on one H200.", "relaxation with HSE06, 3 runs (266 atoms): 147 to 296 s each on one H100.", "single point with HSE06 (266 atoms): 530 s on one H100.", "single point with LAK (266 atoms): 733 s on 16 vCPUs (AMD EPYC).", "single point with LAK (266 atoms): 34 s on one H100."]}